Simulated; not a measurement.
{"formula": "Be4TeO7", "space_group": "F-43m", "property": "relaxed structure and formation energy", "method": {"name": "r²SCAN", "program": "dft", "known_error": "On oxides and halides in our tests, it missed measured formation enthalpies by 0.07 eV per atom and volumes by 1% on average. Its competing phases and elements may have used any of our builds. Put on one zero, their energies agreed within 0.13 meV per atom in nine of ten, but about one magnetic run in fifty ended in another state."}, "notes": ["A learned potential took the relaxation's first steps, and DFT finished it. No distortion of lower symmetry was looked for, except any that an order of spins or orbitals brings, so the crystal may be unstable against one.", "The values with spin–orbit coupling rest on a further run, with no atom moved. All the others leave it out.", "The hull is built from a list of measured and predicted phases of these elements, in the same method. Most of those were relaxed by a learned potential and then loosely by DFT, which in a few left the potential's cell as it was.", "A label such as O1 counts that element's sites, in the structure's order.", "The formation energy is relative to hcp Be, trigonal Te and O₂ molecules.", "Our list of phases has no other structure of this formula, so none was compared.", "The gap in r²SCAN is typically 20 to 30% too narrow, by our tests."], "values": {"formation_energy_eV_per_atom": -2.358, "energy_above_hull_meV_per_atom": 0, "cohesive_energy_eV_per_atom": 5.47, "band_gap_eV": 2.39, "gap_is_direct": true, "least_direct_gap_eV": 2.39, "density_g_per_cm3": 4.2, "volume_Å3_per_atom": 9.08, "magnetic_order": "none", "formation_energy_with_spin_orbit_eV_per_atom": -2.352, "band_gap_with_spin_orbit_eV": 2.39, "least_direct_gap_with_spin_orbit_eV": 2.39, "dimensions_of_bonding": 3, "is_polar": false, "nearest_neighbours_Å": {"Be–O": 1.62, "Te–O": 1.92}, "neighbours": {"Be": "4 O (1 at 1.62 and 3 at 1.64 Å) [BeO₄ tetrahedron]", "Te": "6 O at 1.92 Å [TeO₆ octahedron]", "O1": "4 Be at 1.62 Å", "O2": "2 Be at 1.64 Å (113° apart) and 1 Te at 1.92 Å"}, "shortest_distances_of_other_pairs_Å": {"Be–Be": 2.64}, "lowest_mixture_of_other_formulas": [{"formula": "BeO", "space_group": "P6_3mc", "share_of_atoms": 0.667, "formation_energy_eV_per_atom": -2.978, "structure_is_from": "the Materials Project"}, {"formula": "TeO3", "space_group": "R-3c", "share_of_atoms": 0.333, "formation_energy_eV_per_atom": -0.932, "structure_is_from": "the Materials Project"}], "energy_above_that_mixture_meV_per_atom": -62}, "measured": ["Measured at an unlisted temperature: a = 7.577 Å (Acta Crystallographica B 33, 3959, 1977; COD 2106455). The relaxed volume is 0.2% larger. In the measured cell, the relaxed fractional coordinates put every atom within 0.01 Å of its measured place.", "Measured: density 4.2 g/cm³ (cubic, powder, measured density).", "Measured: volume 9.06 Å³/atom (diffraction)."], "structure": {"cell": {"a": 7.581}, "sites": [["Be", "16e", 0.373, 0.373, 0.373], ["Te", "4a", 0, 0, 0], ["O", "4c", 0.25, 0.25, 0.25], ["O", "24f", 0.2533, 0, 0]], "relaxed_in": "r²SCAN", "before_relaxation": {"source": "a measured one from the Crystallography Open Database", "space_group": "F-43m", "cell": {"a": 7.577}, "sites": [["Be", "16e", 0.373, 0.373, 0.373], ["Te", "4a", 0, 0, 0], ["O", "4c", 0.25, 0.25, 0.25], ["O", "24f", 0.2532, 0, 0]]}}, "notes_on_the_results": {"notes": ["Through its 4 O, Be shares corners with 6 Be (Be–O–Be 109 to 113°) and 3 Te. Through its 6 O, Te shares corners with 12 Be.", "The relaxed crystal is itself among the listed phases, one from the Materials Project, and the Materials Project or the COD lists a sample in its space group.", "No moments survive from a start with parallel spins.", "The band gap is direct, at Γ."]}, "run_times": {"relaxation_and_ground_state": ["r²SCAN single point, 3 runs (12 atoms): from 5 s (5×5×5 k-mesh, spin-polarised) to 6 s (4×4×4 k-mesh) on 4 vCPUs, summing to 17 s.", "r²SCAN relaxation (12 atoms, 5×5×5 k-mesh, 6 steps): 6 s on 4 vCPUs (Intel Xeon 6975P-C).", "r²SCAN single point with band energies, 2 runs (12 atoms, 5×5×5 k-mesh): 4 s (bands at 2 k-points) and 16 s (bands at 29 k-points) on 4 vCPUs (AMD EPYC).", "r²SCAN+SOC single point with band energies (12 atoms, 4×4×4 k-mesh, bands at 7 k-points): 7 s on 4 vCPUs (Intel Xeon Platinum 8488C).", "Together these used 3.3 vCPU-minutes."]}}